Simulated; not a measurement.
{"formula": "Li3Ba2CdBi4", "space_group": "P-4m2", "property": "optical response and colour of a metal", "method": {"name": "r²SCAN+rVV10", "program": "dft", "known_error": "In our tests on 21 metals, its reflectance near 633 nm missed the measured one by 4 percentage points in the median, but by 19 to 28 in copper, TiN and AuAl₂, and in an earlier test by 38 in VN."}, "notes": ["The spectrum is that of independent particles, without local fields or spin–orbit coupling. The free electrons' damping isn't calculated, but taken as 0.1 eV. The transitions between bands are smeared by 0.1 eV, and their lifetimes, which would smooth peaks and dips, are left out.", "A reflectance is a flat surface's at normal incidence, and the colour is that of its mirror reflection in daylight. They and ε are means over polarisations. The film is free-standing and has that mean ε, and the sunlight is AM1.5G. The sphere is far smaller than the wavelength, and a value for a range is a mean over photon energy.", "The lowest plasmon is taken as the first energy at which ε₁ rises through zero with an ε₂ under 2, or under 5 if that zero is sharp. The strongest peak of energy loss can lie far higher. Over 8 eV ε₁ often grazes zero, so the plasmon can be many eV wide, and another zero could have counted. Its energy hasn't been tested against measurement."], "values": {"unscreened_plasma_energy_of_free_electrons_eV": 4.44, "least_unscreened_plasma_energy_over_polarisations_eV": 0.14, "polarisation_of_plasmon_and_onset": "across c", "lowest_plasmon_eV": 10.93, "interband_onset_eV": null, "reflectance_percent": {"450 nm": 46, "550 nm": 37, "633 nm": 33, "650 nm": 33}, "permittivity_at_633_nm": {"ε1": 9.0, "ε2": 7.3}, "interband_ε2": {"0.5 eV": 0.3, "0.75 eV": 1.2, "1 eV": 2.2, "1.25 eV": 3.3, "1.5 eV": 3.6, "2 eV": 7.2, "3 eV": 16, "5 eV": 5.7}, "colour_CIELAB": {"L*": 67, "a*": 0, "b*": -10, "C*": 10}, "sunlight_absorbed_by_an_opaque_piece_percent": 54, "daylight_through_a_10_nm_film_percent": 39, "width_of_hyperbolic_range_eV": 1.01, "absorption_of_a_small_sphere_in_water_um2_per_um3": {"400 to 700 nm": 11, "700 to 1350 nm": 11}, "mean_interband_ε2_from_800_to_2500_nm": 2.3}, "structure": {"cell": {"a": 4.889, "c": 11.921}, "sites": [["Li", "1a", 0, 0, 0], ["Li", "2g", 0, 0.5, 0.3731], ["Ba", "2g", 0, 0.5, 0.7455], ["Cd", "1b", 0.5, 0.5, 0], ["Bi", "1c", 0.5, 0.5, 0.5], ["Bi", "1d", 0, 0, 0.5], ["Bi", "2g", 0, 0.5, 0.1422]], "relaxed_in": "r²SCAN+rVV10", "starting_structure": "a calculated one from the Alexandria database"}, "ground_state": {"method": "r²SCAN+rVV10", "program": "dft", "energy_above_hull_meV_per_atom": 0, "magnetic_order": "none"}, "notes_on_the_results": {"notes": ["The free electrons' plasma energy is 4.44 eV (5.4 across c and 0.1 along c). The plasmon is given for light polarised across c, where the crystal conducts best. That polarisation's ε₁ first rises through zero at 1.54 eV, but with an ε₂ of 4.2 that is too damped to count as a plasmon. With such a loss a zero counts only if its width is under a fifth of its energy, and this one's width is 0.35 eV. The lowest zero that is sharp, or has little loss, is the plasmon at 10.93 eV.", "Up to 8 eV, the mean ε₂ of the transitions between bands has a local peak of 17 at 2.9 eV. For light polarised across c, the ε₂ of the transitions between bands is already over 1 at 0.3 eV, the lowest energy that is looked at, so no onset is given. But it falls under 1 higher up. Counting only energies below 5 eV, it stays there longest from 0.34 eV, and that stretch ends at 0.62 eV. A clear window, in which it stays under 1 just above the plasmon, is looked for only where the plasmon lies under 5 eV.", "At 633 nm, by axis, ε is 5.0 + 6.9i across c and 17 + 8.3i along c. Depending on the polarisation, it reflects 29% across c and 40% along c, a contrast of 11 points.", "Between 0.5 and 5 eV, a small sphere of it in water absorbs with its most prominent peak at 1.42 eV, where its cross-section for each volume is 22 μm² per μm³ and ε is −2.7 + 4.7i for the polarisation that absorbs most. By 5 eV that cross-section has risen further, to 94. The sphere's plasmon needs ε₁ near −3.5 and a small ε₂.", "From 0.3 eV, the lowest energy that is looked at, to 1.31 eV the crystal is hyperbolic: ε₁ is negative for one polarisation and positive for another, and in both larger in size than ε₂. The loss matters least at 0.65 eV, where ε is −57 + 12i across c and 14 + 0.15i along c. Its upper end is set by the negative ε₁, and just beyond it ε is −4.8 + 5.0i across c."]}, "run_times": {"this_property": ["r²SCAN+rVV10 single point with independent-particle optics (10 atoms, 256 k-points, 128-point k-mesh for the optics, 144 bands, k·p interpolation between the k-points): 2.9 min on 4 vCPUs (Intel Xeon)."]}}